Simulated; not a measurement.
{"formula": "IrGa5", "space_group": "I4/mcm", "property": "relaxed structure and formation energy", "method": {"name": "r²SCAN", "program": "dft", "known_error": "On alloys and other crystals with few anions or none in our tests, it missed measured formation enthalpies by 0.05 eV per atom and volumes by 1.5% on average. Its competing phases and elements may have used any of our builds. Put on one zero, their energies agreed within 0.13 meV per atom in nine of ten, but about one magnetic run in fifty ended in another state."}, "notes": ["A learned potential took the relaxation's first steps, and DFT finished it. No distortion of lower symmetry was looked for, except any that an order of spins or orbitals brings, so the crystal may be unstable against one.", "The values with spin–orbit coupling rest on a further run, with no atom moved. All the others leave it out.", "The hull is built from a list of measured and predicted phases of these elements, in the same method. Most of those were relaxed by a learned potential and then loosely by DFT, which in a few left the potential's cell as it was.", "In our tests the cohesive energies of 22 transition metals missed by 0.4 eV per atom on average, and a compound carries its elements' errors in proportion.", "The states at the Fermi level are averaged over about 0.1 eV.", "A label such as Ga1 counts that element's sites, in the structure's order.", "The formation energy is relative to fcc Ir and α-Ga.", "Our list of phases has no other structure of this formula, so none was compared."], "structure": {"cell": {"a": 6.509, "c": 9.559}, "sites": [["Ir", "4a", 0, 0, 0.25], ["Ga", "4c", 0, 0, 0], ["Ga", "16l", 0.1494, 0.6494, 0.1429]], "relaxed_in": "r²SCAN", "before_relaxation": {"source": "a calculated one, made by putting other elements into a structure from the Materials Project or the Crystallography Open Database and relaxing it with the learned potential PET-OMat", "space_group": "I4/mcm", "cell": {"a": 6.536, "c": 9.767}, "sites": [["Ir", "4a", 0, 0, 0.25], ["Ga", "4c", 0, 0, 0], ["Ga", "16l", 0.1457, 0.6457, 0.1436]]}}, "values": {"formation_energy_eV_per_atom": -0.289, "energy_above_hull_meV_per_atom": 2, "cohesive_energy_eV_per_atom": 3.84, "band_gap_eV": 0.0, "states_at_fermi_level_per_eV_per_atom": 0.32, "unenhanced_sommerfeld_coefficient_mJ_per_K2_per_mol_of_atoms": 0.76, "density_g_per_cm3": 8.87, "volume_Å3_per_atom": 16.87, "magnetic_order": "none", "formation_energy_with_spin_orbit_eV_per_atom": -0.281, "band_gap_with_spin_orbit_eV": 0.0, "states_at_fermi_level_with_spin_orbit_per_eV_per_atom": 0.32, "dimensions_of_bonding": 3, "is_polar": false, "nearest_neighbours_Å": {"Ir–Ga": 2.39}, "neighbours": {"Ir": "10 Ga (2 at 2.39 and 8 at 2.68 Å, the nearest two 180° apart)", "Ga1": "2 Ir at 2.39 Å (180° apart) and 8 Ga at 2.83 Å", "Ga2": "2 Ir at 2.68 Å and 7 Ga at 2.73 to 2.83 Å"}, "lowest_mixture_of_other_formulas": [{"formula": "Ir3Ga16", "space_group": "Ccce", "share_of_atoms": 0.633, "formation_energy_eV_per_atom": -0.278, "structure_is_by_analogy": true}, {"formula": "Ir2Ga9", "space_group": "Pc", "share_of_atoms": 0.367, "formation_energy_eV_per_atom": -0.312, "structure_is_from": "the Materials Project"}], "energy_above_that_mixture_meV_per_atom": 2}, "notes_on_the_results": {"notes": ["The relaxed crystal is itself among the listed phases, one from Alexandria.", "No moments survive from a start with parallel spins."]}, "run_times": {"relaxation_and_ground_state": ["r²SCAN single point, 4 runs (12 atoms): from 12 s (200 k-points, light settings) to 17 s (432 k-points) on 4 vCPUs (AMD EPYC), summing to 59 s.", "r²SCAN relaxation, 2 runs (12 atoms): 7 s (200 k-points, 6 steps) and 10 s (432 k-points, 4 steps) on 16 vCPUs (AMD EPYC).", "r²SCAN single point with band energies (12 atoms, 6×6×6 k-mesh, bands at 106 k-points): 8 s on 16 vCPUs (AMD EPYC).", "r²SCAN single point with density of states (12 atoms, 5×5×5 k-mesh, 10×10×10 k-mesh for the density of states): 10 s on 16 vCPUs (AMD EPYC).", "r²SCAN+SOC single point with density of states (12 atoms, 5×5×5 k-mesh, 10×10×10 k-mesh for the density of states): 25 s on 16 vCPUs (AMD EPYC).", "Together these used 20 vCPU-minutes."]}}